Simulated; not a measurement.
{"formula": "Al4C3", "space_group": "R-3m", "property": "Seebeck coefficient against doping and temperature", "of": {"carriers": "holes"}, "method": {"name": "Boltzmann equation at a constant relaxation time, on r²SCAN's bands with spin–orbit coupling", "program": "The DFT code and BoltzTraP2 26.3.1", "known_error": "In our only tests with gaps over 1 eV in r²SCAN, on three oxides and TiCoSb, whose gaps reach 2.2 eV, it fell short of all 14 measured coefficients, typically by a third. Our checks add no k-points between the lines that a note describes, so a value can occasionally be off by several times what they show, above all where many bands cross near an edge, as in a supercell."}, "notes": ["Each mass is that of one parabolic band with as many holes and the same conductivity or Seebeck coefficient.", "The values without an axis are for grains of all orientations side by side.", "While one sign of carrier conducts, the coefficient depends on how the relaxation time changes with energy, and not on its length. The second set of values has scattering in proportion to the density of states, which in doped crystals missed measurements by more, nearly always falling short, and sometimes had the wrong sign.", "Doping only moves the Fermi level in the static crystal's bands, which is crude at 10²¹ per cm³. Phonon drag and polarons are left out, and whether the crystal can be so doped or so heated isn't calculated.", "The remaining notes are on the crystal's structure and ground state.", "The gap in r²SCAN is typically 20 to 30% too narrow, by our tests."], "caution": "Some of these results are doubtful; see the notes after them.", "structure": {"cell": {"a": 3.337, "c": 24.948}, "sites": [["Al", "6c", 0, 0, 0.1301], ["Al", "6c", 0, 0, 0.2935], ["C", "3a", 0, 0, 0], ["C", "6c", 0, 0, 0.2168]], "relaxed_in": "r²SCAN", "starting_structure": "a measured one from the Crystallography Open Database"}, "values": {"net_doping_per_cm3": [1e+18, 1e+19, 1e+20, 1e+21], "seebeck_coefficient_microvolt_per_K": {"300 K": [669, 471, 275, 93], "600 K": [737, 539, 340, 145], "900 K": [774, 576, 377, 180]}, "seebeck_coefficient_with_scattering_by_density_of_states_microvolt_per_K": {"300 K": [640, 442, 251, 95], "600 K": [726, 528, 331, 141], "900 K": [761, 564, 366, 168]}, "seebeck_coefficient_by_axis_microvolt_per_K": {"a": {"300 K": [675, 477, 280, 96], "600 K": [740, 542, 344, 146], "900 K": [774, 576, 378, 179]}, "c": {"300 K": [616, 418, 221, 45], "600 K": [686, 488, 291, 116], "900 K": [761, 563, 368, 202]}}, "conductivity_over_relaxation_time_1e18_per_ohm_m_s": {"300 K": [0.015, 0.15, 1.5, 16], "600 K": [0.016, 0.16, 1.6, 16], "900 K": [0.016, 0.16, 1.6, 16]}, "conductivity_over_relaxation_time_by_axis_1e18_per_ohm_m_s": {"a": {"300 K": [0.02, 0.2, 2.1, 23], "600 K": [0.022, 0.22, 2.2, 23], "900 K": [0.023, 0.23, 2.3, 23]}, "c": {"300 K": [0.0044, 0.044, 0.41, 2.3], "600 K": [0.003, 0.029, 0.28, 2.1], "900 K": [0.0026, 0.025, 0.25, 2.3]}}, "undoped_seebeck_coefficient_microvolt_per_K": {"900 K": -650}, "undoped_seebeck_coefficient_with_scattering_by_density_of_states_microvolt_per_K": {"900 K": -902}, "undoped_seebeck_coefficient_by_axis_microvolt_per_K": {"a": {"900 K": -656}, "c": {"900 K": -539}}, "undoped_conductivity_over_relaxation_time_1e18_per_ohm_m_s": {"900 K": 0.00054}, "undoped_conductivity_over_relaxation_time_by_axis_1e18_per_ohm_m_s": {"a": {"900 K": 0.00077}, "c": {"900 K": 7.7e-05}}, "undoped_carriers_of_each_sign_per_cm3": {"900 K": 6600000000000000.0}, "fermi_level_below_the_valence_band_top_eV": {"300 K": [-0.13, -0.07, -0.01, 0.09], "600 K": [-0.32, -0.2, -0.08, 0.08], "900 K": [-0.52, -0.34, -0.16, 0.06]}, "conductivity_mass_in_electron_masses": {"300 K": [1.9, 1.9, 1.9, 1.8], "600 K": [1.8, 1.8, 1.8, 1.8], "900 K": [1.8, 1.8, 1.8, 1.7]}, "seebeck_mass_in_electron_masses": {"300 K": [3.9, 3.9, 3.9, 3.3], "600 K": [3.3, 3.3, 3.3, 2.9], "900 K": [2.9, 2.9, 2.9, 2.7]}, "highest_power_factor_over_relaxation_time_1e10_W_per_m_K2_s": {"300 K": 16, "600 K": 34, "900 K": 52}, "doping_at_that_power_factor_per_cm3": {"300 K": 4e+20, "600 K": 8e+20, "900 K": 1e+21}, "seebeck_coefficient_at_that_power_factor_microvolt_per_K": {"300 K": 153, "600 K": 164, "900 K": 180}, "gap_of_these_bands_eV": 1.7}, "ground_state": {"method": "r²SCAN", "program": "dft", "energy_above_hull_meV_per_atom": 0, "magnetic_order": "none"}, "notes_on_the_results": {"notes": ["The bands have a gap of 1.70 eV, against a gap of 1.70 eV without spin–orbit coupling.", "Within 0.3 eV of their top, the valence bands have maxima at Γ (one valley, shared by 2 bands).", "The sums count the calculated bands' states within 1.2 eV of the band edges, with BoltzTraP2's limit on the Fermi function's argument (fd._FD_XMAX) set to 60. For the second set, our script finds the mean squared velocity at each energy in bins of 0.005 meV, on up to eight randomly shifted k-meshes.", "BoltzTraP2 interpolated the bands from 1,382 k-points that symmetry leaves distinct, and misses further points near the edges by about 1 meV. The crystal's lattice planes lie up to 8.3 Å apart, so each k-point near a band edge was put on a line of 16 across the zone, at right angles to those planes. As a check, the sums were repeated with lines of half as many, and with a Fourier series that is smoother from one line to the next, each time with other random shifts. That changes the given tables of Seebeck coefficients and conductivities by 2% or less, with a coefficient's size taken as at least 86 μV/K and at most 500.", "The undoped values hang on the gap, and the coefficient above all on the assumption that electrons and holes have the same relaxation time. At 900 K they hold only for a perfect crystal, since a real one's defects can outnumber so few carriers. At 300 and 600 K so few carriers cross the gap that they aren't given.", "The highest power factor is sought among the dopings of 10¹⁷ to 10²¹ per cm³ that give the coefficient the carriers' own sign, and leave the Fermi level within 0.5 eV of the gap. At 900 K it is still rising at one of those limits."]}, "run_times": {"this_property": ["r²SCAN+SOC single point with band energies, 3 runs (7 atoms, 121 k-points): from 6 s (bands at 66 k-points) to 18 s (bands at 232 k-points) on 16 vCPUs, summing to 34 s.", "r²SCAN+SOC single point with band energies, 4 runs (7 atoms, 121 k-points): from 55 s (bands at 238 k-points) to 2.2 min (bands at 237 k-points) on 4 vCPUs (Intel Xeon), summing to 6.8 min.", "BoltzTraP2, band interpolation and Boltzmann transport, 3 runs (7 atoms, 7 bands): from 24 s to 33 s (both of those: 1,382 irreducible k-points) on 4 vCPUs (AMD EPYC), summing to 82 s.", "BoltzTraP2, band interpolation and search for valleys (7 atoms, 7 bands, 438 irreducible k-points): 7 s on 4 vCPUs (AMD EPYC).", "Together these used 42 vCPU-minutes."]}}